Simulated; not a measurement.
{"formula": "Cu2InCrO4", "space_group": "P-3m1", "property": "magnetic ground state among collinear orders", "method": {"name": "r²SCAN+U (U = 1 eV on Cr)", "program": "dft", "known_error": "On oxides and halides with a U in our tests, it told rightly whether a magnet has a net moment or is an antiferromagnet in 158 of 184, missed measured ordered moments by 0.3 μB on average, and gave an order to 10 of 11 that really have none. Its competing phases and elements may have used one too. Put on one zero, their energies agreed within 0.13 meV per atom in nine of ten, but about one magnetic run in fifty ended in another state."}, "notes": ["The moments are spins alone, and a site's is that within a sphere whose radius is about 0.4 of its atom's shortest bond.", "r²SCAN binds monovalent Cu in oxides too weakly against divalent Cu and the metal, by about 0.1 eV for each Cu atom in our test against measurement. So it makes Cu₂O unstable against CuO and Cu, though the real one is stable.", "In our tests on oxides, the gap in r²SCAN with a U missed measured ones by 0.5 eV on average, and was about as often too wide as too narrow."], "caution": "Some of these results are doubtful; see the notes after them.", "structure": {"cell": {"a": 3.148, "c": 11.464}, "sites": [["Cu", "2d", "1/3", "2/3", 0.2597], ["In", "1a", 0, 0, 0], ["Cr", "1b", 0, 0, 0.5], ["O", "2d", "1/3", "2/3", 0.0993], ["O", "2d", "1/3", "2/3", 0.4186]], "relaxed_in": "r²SCAN+U (U = 1 eV on Cr)", "starting_structure": "a calculated one from the Open Quantum Materials Database"}, "values": {"magnetic_order": "ferromagnetic", "kind_of_order_is_decided_in_this_method": false, "net_moment_μB_per_formula_unit": 3.0, "magnetisation_T": 0.36, "site_moments_μB": {"Cr": 2.55}, "list_of_orders": [{"order": "spins opposed in none of the Cr–Cr pairs at 3.15 Å, none at 5.45 Å and all at 11.46 Å", "energy_meV_per_magnetic_atom": 0.0}, {"order": "spins opposed in none of the Cr–Cr pairs at 3.15 Å, none at 5.45 Å and half at 11.46 Å", "energy_meV_per_magnetic_atom": 0.0}, {"order": "parallel spins", "energy_meV_per_magnetic_atom": 0}, {"order": "spins opposed in 1/3 of the Cr–Cr pairs at 3.15 Å, 2/3 at 5.45 Å and none at 11.46 Å", "energy_meV_per_magnetic_atom": 8.7}]}, "ground_state": {"method": "r²SCAN+U", "program": "dft", "energy_above_hull_meV_per_atom": 56}, "notes_on_the_results": {"notes": ["By their coarse meshes of k-points, the list's energies can be several meV off.", "The magnetic order is undecided, since the lowest states are too close to rank with confidence. One of them has opposed spins and no net moment, and the values are for another.", "This is the lowest state found from eight collinear starts. The list's distances and energies, per Cr, are from rougher runs with fewer k-points, on the structure relaxed from parallel spins. With the full k-points, and relaxed only where that promised a gain, the best other state lies within 0.1 meV per Cr of it. The gap depends on the order: in r²SCAN+U and on the same k-points, another state, with opposed spins and no net moment, has a gap that is 0.09 eV wider. The list leaves out further states, from +18.3 up."]}}